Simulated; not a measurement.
{"formula": "CaScZn17", "space_group": "R3m", "property": "optical response and colour of a metal", "method": {"name": "r²SCAN", "program": "dft", "known_error": "In our tests on 21 metals, its reflectance near 633 nm missed the measured one by 4 percentage points in the median, but by 19 to 28 in copper, TiN and AuAl₂, and in an earlier test by 38 in VN."}, "notes": ["The spectrum is that of independent particles, without local fields or spin–orbit coupling. The free electrons' damping isn't calculated, but taken as 0.1 eV. The transitions between bands are smeared by 0.1 eV, and their lifetimes, which would smooth peaks and dips, are left out.", "A reflectance is a flat surface's at normal incidence, and the colour is that of its mirror reflection in daylight. They and ε are means over polarisations. The film is free-standing and has that mean ε, and the sunlight is AM1.5G. The sphere is far smaller than the wavelength, and a value for a range is a mean over photon energy. The dip is the lowest clear local minimum from 390 to 750 nm, and its place is only rough.", "The lowest plasmon is taken as the first energy at which ε₁ rises through zero with an ε₂ under 2, or under 5 if that zero is sharp. The strongest peak of energy loss can lie far higher. Over 8 eV ε₁ often grazes zero, so the plasmon can be many eV wide, and another zero could have counted. Its energy hasn't been tested against measurement."], "values": {"unscreened_plasma_energy_of_free_electrons_eV": 4.1, "least_unscreened_plasma_energy_over_polarisations_eV": 3.85, "polarisation_of_plasmon_and_onset": "none, as they are those of the mean ε", "lowest_plasmon_eV": 12.2, "interband_onset_eV": null, "reflectance_percent": {"450 nm": 68, "550 nm": 62, "633 nm": 58, "650 nm": 59}, "permittivity_at_633_nm": {"ε1": -0.36, "ε2": 26}, "dip_in_reflectance": {"wavelength_nm": 620, "reflectance_percent": 58}, "interband_ε2": {"0.5 eV": 155, "0.75 eV": 79, "1 eV": 40, "1.25 eV": 29, "1.5 eV": 29, "2 eV": 27, "3 eV": 20, "5 eV": 4.4}, "plasmonic_quality_−ε1/ε2_at_633_nm": 0.01, "colour_CIELAB": {"L*": 83, "a*": -1, "b*": -6, "C*": 6}, "sunlight_absorbed_by_an_opaque_piece_percent": 32, "daylight_through_a_10_nm_film_percent": 13, "width_of_hyperbolic_range_eV": 0.0, "absorption_of_a_small_sphere_in_water_um2_per_um3": {"400 to 700 nm": 9.1, "700 to 1350 nm": 4.2}, "mean_interband_ε2_from_800_to_2500_nm": 57}, "structure": {"cell": {"a": 8.826, "c": 12.944}, "sites": [["Ca", "3a", 0, 0, 0.0008], ["Sc", "3a", 0, 0, 0.3302], ["Zn", "3a", 0, 0, 0.5602], ["Zn", "3a", 0, 0, 0.7603], ["Zn", "9b", 0.1654, 0.8346, 0.1495], ["Zn", "9b", 0.168, 0.832, 0.4975], ["Zn", "9b", 0.1741, 0.8259, 0.8442], ["Zn", "18c", 0.0358, 0.3668, 0.3304]], "relaxed_in": "r²SCAN", "starting_structure": "a calculated one from the Alexandria database"}, "ground_state": {"method": "r²SCAN", "program": "dft", "energy_above_hull_meV_per_atom": 19, "magnetic_order": "none"}, "notes_on_the_results": {"notes": ["The free electrons' plasma energy is 4.10 eV (4.2 across c and 3.8 along c). The mean ε₁ first rises through zero at 1.98 eV, but with an ε₂ of 26 that is too damped to count as a plasmon. The lowest zero that is sharp, or has little loss, is the plasmon at 12.20 eV.", "Up to 8 eV, the mean ε₂ of the transitions between bands has a local peak of 32 at 2.4 eV. It is already over 1 at 0.3 eV, the lowest energy that is looked at, so no onset is given. A clear window, in which it stays under 1 just above the plasmon, is looked for only where the plasmon lies under 5 eV.", "At 633 nm, by axis, ε is −1.3 + 26i across c and 1.5 + 26i along c. Depending on the polarisation, it reflects 59% across c and 57% along c, a contrast of 2 points.", "The absorption of a small sphere of it in water has no strong, clear peak between 0.5 and 5 eV, but rises to 70 μm² per μm³ by 5 eV. The sphere's plasmon needs ε₁ near −3.5 and a small ε₂.", "From 1.91 eV to 2.01 eV, ε₁ is negative for one polarisation and positive for another, and that is the widest of several such stretches. But to count as hyperbolic it has to be larger in size than ε₂ in both, and no such range is 0.05 eV wide. Within that stretch it comes nearest at 1.95 eV, where ε is −1.5 + 26i across c and 1.3 + 25i along c."]}, "run_times": {"this_property": ["r²SCAN single point with independent-particle optics (19 atoms, 200 k-points, 212 bands, k·p interpolation between the k-points): 2.5 min on 4 vCPUs (AMD EPYC)."]}}